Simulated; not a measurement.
{"formula": "Y4Ir3Pd", "space_group": "P4/mmm", "property": "optical response and colour of a metal", "method": {"name": "r²SCAN", "program": "dft", "known_error": "In our tests on 21 metals, its reflectance near 633 nm missed the measured one by 4 percentage points in the median, but by 19 to 28 in copper, TiN and AuAl₂, and in an earlier test by 38 in VN."}, "notes": ["The spectrum is that of independent particles, without local fields or spin–orbit coupling. The free electrons' damping isn't calculated, but taken as 0.1 eV. The transitions between bands are smeared by 0.1 eV, and their lifetimes, which would smooth peaks and dips, are left out.", "A reflectance is a flat surface's at normal incidence, and the colour is that of its mirror reflection in daylight. They and ε are means over polarisations. The film is free-standing and has that mean ε, and the sunlight is AM1.5G. The sphere is far smaller than the wavelength, and a value for a range is a mean over photon energy. The dip is the lowest clear local minimum from 390 to 750 nm, and its place is only rough.", "These are the figures of the magnetic order that is given, and can change much with that order. The plasma energy and colour can be far off if the moments are false.", "The lowest plasmon is taken as the first energy at which ε₁ rises through zero with an ε₂ under 2, or under 5 if that zero is sharp. The strongest peak of energy loss can lie far higher. Over 8 eV ε₁ often grazes zero, so the plasmon can be many eV wide, and another zero could have counted. Its energy hasn't been tested against measurement."], "caution": "The crystal's structure or ground state is in some doubt; see the notes after the results.", "values": {"unscreened_plasma_energy_of_free_electrons_eV": 4.8, "least_unscreened_plasma_energy_over_polarisations_eV": 4.57, "polarisation_of_plasmon_and_onset": "along c", "lowest_plasmon_eV": 10.81, "interband_onset_eV": null, "reflectance_percent": {"450 nm": 35, "550 nm": 48, "633 nm": 60, "650 nm": 62}, "permittivity_at_633_nm": {"ε1": -6.8, "ε2": 10}, "dip_in_reflectance": {"wavelength_nm": 420, "reflectance_percent": 33}, "interband_ε2": {"0.5 eV": 75, "0.75 eV": 59, "1 eV": 41, "1.25 eV": 27, "1.5 eV": 19, "2 eV": 9.6, "3 eV": 8.1, "5 eV": 12}, "plasmonic_quality_−ε1/ε2_at_633_nm": 0.67, "colour_CIELAB": {"L*": 75, "a*": 5, "b*": 16, "C*": 16}, "sunlight_absorbed_by_an_opaque_piece_percent": 38, "daylight_through_a_10_nm_film_percent": 43, "width_of_hyperbolic_range_eV": 0.0, "absorption_of_a_small_sphere_in_water_um2_per_um3": {"400 to 700 nm": 25, "700 to 1350 nm": 4.8}, "mean_interband_ε2_from_800_to_2500_nm": 42}, "structure": {"cell": {"a": 4.831, "c": 6.945}, "sites": [["Y", "4i", 0, 0.5, 0.2466], ["Ir", "1a", 0, 0, 0], ["Ir", "1b", 0, 0, 0.5], ["Ir", "1c", 0.5, 0.5, 0], ["Pd", "1d", 0.5, 0.5, 0.5]], "relaxed_in": "r²SCAN", "starting_structure": "a calculated one from the Alexandria database"}, "ground_state": {"method": "r²SCAN", "program": "dft", "energy_above_hull_meV_per_atom": 2, "magnetic_order": "ferromagnetic", "kind_of_order_is_decided_in_this_method": false}, "notes_on_the_results": {"notes": ["The free electrons' plasma energy is 4.80 eV (4.6 across c and 5.2 along c). The plasmon is given for light polarised along c, where the crystal conducts best. That polarisation's ε₁ first rises through zero at 2.51 eV, but with an ε₂ of 8.2 that is too damped to count as a plasmon. The lowest zero that is sharp, or has little loss, is the plasmon at 10.81 eV.", "Up to 8 eV, the mean ε₂ of the transitions between bands has a local peak of 14 at 4.8 eV. For light polarised along c, the ε₂ of the transitions between bands is already over 1 at 0.3 eV, the lowest energy that is looked at, so no onset is given. A clear window, in which it stays under 1 just above the plasmon, is looked for only where the plasmon lies under 5 eV.", "At 633 nm, depending on the polarisation, it reflects 61% across c and 57% along c, a contrast of 4 points.", "Between 0.5 and 5 eV, a small sphere of it in water absorbs with its most prominent peak at 2.32 eV, where its cross-section for each volume is 29 μm² per μm³ and ε is −2.2 + 8.4i for the polarisation that absorbs most. By 5 eV that cross-section has risen further, to 43. The sphere's plasmon needs ε₁ near −3.5 and a small ε₂.", "From 2.52 eV to 2.59 eV, ε₁ is negative for one polarisation and positive for another. But to count as hyperbolic it has to be larger in size than ε₂ in both, and no such range is 0.05 eV wide. Within that stretch it comes nearest at 2.56 eV, where ε is −0.25 + 8.1i across c and 0.30 + 8.1i along c.", "The remaining notes are on the crystal's structure and ground state.", "The magnetic order is undecided, since the lowest states are too close to rank with confidence. DFT often gives a metal weak moments that the real one lacks, so this one's may not be real."]}, "run_times": {"this_property": ["r²SCAN single point with independent-particle optics (8 atoms, 576 k-points, 147 bands, k·p interpolation between the k-points, spin-polarised): 4.3 min on 4 vCPUs (AMD EPYC)."]}}